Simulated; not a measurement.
{"property": "capture of carriers at a defect's level", "host": "β-Ga₂O₃", "formula": "Ga2O3", "space_group": "C2/m", "defect": "N on a site of O", "symbol": "N_O", "level": "(0/-1)", "lies_on": "site 3 of O's 3 kinds (3 Ga at a mean 1.87 Å in the crystal)", "method": "Every value is calculated by DFT, and not measured, in our plane-wave PAW DFT code. Each is under its method's name: the screened hybrid HSE06; DD-r²SCAN, which is r²SCAN with a share of 1/ε∞ = 0.265 of unscreened exact exchange; the middle-range hybrid HISS; or plain r²SCAN, whose gap is too narrow. The cell has 170 sites, on r²SCAN's lattice, with one mean-value k-point and smooth cutoffs centred on 510 eV (HSE06 and HISS) and 540 eV (DD-r²SCAN and r²SCAN). Each charge's start came from a search of many sites, shapes and spins in r²SCAN and HSE06, on an earlier build. HSE06 relaxed those starts. To find two states that a downhill path joins, one charge's structure is then given the other charge and relaxed. Each method relaxed both states at those spins, and followed each along the line through the minima, with closed shells kept unpolarised. Lower electronic states were searched for at both minima's structures, and not at the other points. The points take a looser SCF tolerance than the default, which moved a test's energy by under 0.2 meV. Where the carrier leaves its orbital on the defect, the difference of the two curves is extended as a straight line. Levels have Kumagai and Oba's correction (Phys. Rev. B 89, 195205), and count from that method's own band edges. The ions beyond the cell are added, as a second vibration that a point charge displaces, to the relaxation energies, Huang–Rhys factors, light, barriers and cross-sections. Cross-sections follow Alkauskas, Yan and Van de Walle (Phys. Rev. B 90, 075202), on each method's anharmonic curves. All take HSE06's electron–phonon coupling with the bands within 26 meV of the edge, uncorrected for the cell's charge, and a point charge's Sommerfeld factor at HSE06's harmonic mean mass. That analysis is by our own code. There is no spin–orbit coupling, dispersion term, vibrational entropy or narrowing of the gap by vibrations.", "lab_check": {"result": "This kind missed most of the marks that were set before it was compared with measurements. Only its levels passed. The figures are HSE06's, mostly for Si, Ge and GaN, and no gate oxide or silicon nitride was checked.", "levels": "Passed in HSE06 and DD-r²SCAN, and missed in the other two. 55 of 57 were found, and missed by 0.13 eV on average (10% of the gap), and by up to 0.67. DD-r²SCAN's missed by 0.13, HISS's by 0.18 and r²SCAN's by 0.28. Differences within a host missed by 0.14 eV, which is 90% of their mean size, though those over 0.2 eV had the right sign in 93% of pairs. The only three in oxides (Ga₂O₃ and ZnO) were all about 0.4 eV too shallow (34 to 71% of their depth). HSE06's gaps of GaN and AlN are 8% too narrow, and the other hybrids' 5 to 16% too wide. Oxides' gaps may be further off.", "relaxation_energies": "Missed. 20 were too large by 0.17 eV on average (53% of the measured mean), as an offset and not a factor, and the other hybrids' were larger still. In GaN about 0.07 eV of that comes from how the measured ones are defined. Changes within a host were good to 28%, and those over 0.1 eV had the right sign in 96% of pairs. Ten phonon energies were 37% too low, largely as they leave out the ions beyond the cell.", "light": "Missed. All 16 energies were too low, by 0.45 eV on average (17%; DD-r²SCAN's missed by 12% and HISS's by 11%) and by up to 1.3 in ZnO, though changes over 0.2 eV within a host all had the right sign. Ten widths in GaN were within 11% on average, but their order was unreliable.", "cross_sections": "Missed badly. 30 of 44 got a value. The 16 that release under three times their relaxation energy were off by a median factor of 10, and by up to 10⁵. The other 14 were off by a median factor of about 6,000, and by up to 10¹⁰ or more, nearly all too low, as were all 7 at attractive centres.", "barriers": "Missed. The cross-sections' own had a value for only 11, which missed by 0.02 eV on average, or as much as their size. Of the 16 classical barriers on the curves, 8 were under 0.1 eV, and the rest were 0.12 to 2.3 eV. So a high barrier or a small cross-section here doesn't show that the real capture is slow."}, "known_error": "A random sample, of 69 levels of 25 defects, was repeated in HSE06 in a cell about twice as large, at one k-point. In gaps over 2 eV the levels moved by 0.3% of the gap on average, the relaxation energies by 1.5% of their mean and the barriers by 5% of theirs. In narrower gaps those were 1.3%, 7% and 27%, the last mostly in a few cases. Cross-sections typically moved under twofold, but at worst by over 10⁵ (in Ge). By the later, fuller set of those repeats, about one in nine distances between the minima, and one in seven Huang–Rhys factors, moved by 10% or more. Searching 26 crossings in all coordinates changed their barriers by about 20% of their mean, and lowered 5 by over 0.1 eV. In a small cell, VASP's HSE06 repeated 172 sums of the two relaxation energies to 0.3% of their mean in the wider gaps, and to 0.5% in the narrower. In one more it ended in another electronic state, and was 55% higher. A barrier that rests on an extended curve is rough. Searching 61 defects again, with three times the random moves, found a lower state at 7 of their 183 stable charges (4%).", "definitions": "Q is the mass-weighted distance along the straight line from the higher charge's minimum (x = 0) to the lower's (x = 1). A charge's relaxation energy is its energy at the other's structure above its own minimum. Its phonon energy is from the cell's curvature along Q about that minimum, and its Huang–Rhys factor counts the phonons in its relaxation. A barrier on the curves is the least classical energy at which the two states meet, with the carrier at its band's edge. Tunnelling or a crossing off the line can make a real activation energy far lower, and a repulsive centre's field adds to it. Marcus's is (released − λ)²/4λ, for the mean relaxation energy λ, where the two are within twofold. A capture is inverted if it releases more than the final charge's relaxation energy. Light's energies are vertical ones, between the level and that band's edge. They're given where they lie in the gap and both charges keep the carrier on the defect, and don't show that it glows. A width is at half height, for a Gaussian. It takes one vibration along the line for all those in the cell, and so is narrower than they would give wherever soft and stiff ones both take part. A cross-section is for direct capture by many phonons alone, into one final structure, and is the coefficient over √(3kT/m), with the density-of-states mass. It leaves out capture through excited or hydrogen-like states, other vibrations, Auger capture and light, so a real one can be far larger. The carrier is taken to be in its band, though many oxides trap holes by themselves. A host's atom between the sites, with an empty site beside it, has sometimes just swung aside by about 1 Å, with its bonds whole. A small v is a vacancy.", "notes_with_values_in_HSE06_unless_they_name_another_method": ["In this host HSE06 traps a hole with no defect, about 0.24 eV from its band's edge. So a defect binds one only by as much as its level is deeper than that.", "Some of these results are doubtful; see the notes after them."], "band_gap_eV": {"HSE06": 4.21, "DD-r²SCAN": 5.54, "HISS": 5.39, "r²SCAN": 3.02}, "level_above_valence_band_eV": {"HSE06": 2.96, "DD-r²SCAN": 3.84, "HISS": 3.7, "r²SCAN": 2.16}, "distance_between_the_minima_u½Å": {"HSE06": 1.97, "DD-r²SCAN": 1.99, "HISS": 2.02, "r²SCAN": 1.91}, "longest_move_of_an_atom_Å": {"HSE06": 0.19, "DD-r²SCAN": 0.18, "HISS": 0.17, "r²SCAN": 0.2}, "part_of_each_relaxation_energy_from_ions_beyond_the_cell_eV": 0.3, "states": [{"charge": 0, "net_spin_μB": 1, "structure_in_HSE06": "One N lies on a 3-fold site of O, with 3 Ga at 1.88 to 1.96 Å.", "relaxation_energy_eV": {"HSE06": 1.09, "DD-r²SCAN": 1.14, "HISS": 1.17, "r²SCAN": 1.01}, "phonon_energy_meV": {"HSE06": 41, "DD-r²SCAN": 42, "HISS": 42, "r²SCAN": 40}, "Huang_Rhys_factor": {"HSE06": 23.0, "DD-r²SCAN": 24.0, "HISS": 25.0, "r²SCAN": 21.0}}, {"charge": -1, "net_spin_μB": 0, "structure_in_HSE06": "One N lies on a 3-fold site of O, with 3 Ga at 1.80 to 1.85 Å.", "relaxation_energy_eV": {"HSE06": 1.12, "DD-r²SCAN": 1.17, "HISS": 1.2, "r²SCAN": 1.03}, "phonon_energy_meV": {"HSE06": 43, "DD-r²SCAN": 44, "HISS": 44, "r²SCAN": 42}, "Huang_Rhys_factor": {"HSE06": 23.0, "DD-r²SCAN": 24.0, "HISS": 24.0, "r²SCAN": 21.0}}], "electron_capture": {"reaction": "N_O(0) + e⁻ → N_O(-1)", "centre": "neutral", "energy_released_eV": {"HSE06": 1.25, "DD-r²SCAN": 1.7, "HISS": 1.69, "r²SCAN": 0.86}, "barrier_on_the_curves_eV": {"HSE06": 0.0, "DD-r²SCAN": 0.06, "HISS": 0.05, "r²SCAN": 0.01}, "Marcus's_barrier_eV": {"HSE06": 0.0, "DD-r²SCAN": 0.06, "HISS": 0.05, "r²SCAN": 0.01}, "emitted_light_eV": {"HSE06": 0.13, "DD-r²SCAN": 0.53, "HISS": 0.48}, "absorbed_light_that_frees_the_carrier_eV": {"HSE06": 2.33, "DD-r²SCAN": 2.84, "HISS": 2.86, "r²SCAN": 1.87}, "doubts_on_the_cross_section": "The coupling along the line is very weak, as it is where symmetry forbids it, so other vibrations, or a band just past the edge, may carry the capture.", "direct_multiphonon_cross_section_at_300_K_cm²": {"HSE06": 6.7e-18, "DD-r²SCAN": 1.8e-18, "HISS": 2.4e-18, "r²SCAN": 5.2e-18}, "its_range_among_the_hybrids_in_decades": 0.6, "in_HSE06": {"coupling_eV_per_u½Å": 0.0013, "coupling_taken_at": "N_O(-1)", "Sommerfeld_factor_at_300_K": 1.0, "coefficient_at_300_K_cm³_per_s": 1.5e-10, "cross_section_cm²": {"150 K": 1e-17, "450 K": 5e-18}, "its_activation_energy_near_300_K_eV": -0.02}}, "hole_capture": {"reaction": "N_O(-1) + h⁺ → N_O(0)", "centre": "attractive", "energy_released_eV": {"HSE06": 2.96, "DD-r²SCAN": 3.84, "HISS": 3.7, "r²SCAN": 2.16}, "barrier_rests_on_an_extended_curve_in": "r²SCAN", "Marcus's_barrier_eV": {"HSE06": 0.78, "DD-r²SCAN": 1.56, "HISS": 1.33, "r²SCAN": 0.32}, "emitted_light_eV": {"HSE06": 1.88, "DD-r²SCAN": 2.7, "HISS": 2.53, "r²SCAN": 1.15}, "its_width_at_0_K_eV": {"HSE06": 0.55, "DD-r²SCAN": 0.57, "HISS": 0.58, "r²SCAN": 0.53}, "absorbed_light_that_frees_the_carrier_eV": {"HSE06": 4.08, "DD-r²SCAN": 5.01, "HISS": 4.91}, "doubts_on_the_cross_section": "An attractive centre often captures much faster through its hydrogen-like states.", "direct_multiphonon_cross_section_at_300_K_cm²": {"HSE06": 1.3e-21, "DD-r²SCAN": "under 1e-24", "HISS": "under 1e-24", "r²SCAN": 2.2e-17}, "in_HSE06": {"coupling_eV_per_u½Å": 0.011, "coupling_taken_at": "N_O(0)", "Sommerfeld_factor_at_300_K": 28.0, "coefficient_at_300_K_cm³_per_s": 8.1e-15, "cross_section_cm²": {"150 K": 2.9e-22, "450 K": 1.2e-20}, "its_activation_energy_near_300_K_eV": 0.11}}, "agreement_between_methods": {"the_level_lies": {"in the gap's upper half": "HSE06, DD-r²SCAN, HISS and r²SCAN"}, "the_lower_barrier_on_the_curves_is": {"the electron's": "HSE06, DD-r²SCAN, HISS and r²SCAN"}, "the_electron's_capture_is": {"inverted": "HSE06, DD-r²SCAN and HISS", "not inverted": "r²SCAN"}, "the_hole's_capture_is": {"inverted": "HSE06, DD-r²SCAN, HISS and r²SCAN"}, "range_of_λ_among_the_hybrids_as_percent_of_its_mean": 7}, "atoms_in_HSE06": {"orbital_that_takes_the_carrier": "By Löwdin's projections at x = 0.5 and one k-point, which can make like atoms differ, it has 77% on N1 (mostly p), and 0% on the half of the atoms that is furthest from the defect.", "bonds_and_near_distances_that_change_most_Å_from_0_to_-1": ["Ga3–N1 1.956 → 1.847", "Ga2–N1 1.882 → 1.804", "Ga1–N1 1.882 → 1.804", "Ga3–O2 2.107 → 2.182", "Ga3–O3 2.108 → 2.177", "Ga1–O4 1.869 → 1.915"], "columns": "atom | place at x = 0, in Å from the defect's middle | move to x = 1, in Å | moments at x = 0 and 1, in μB | Bader charges likewise", "nearest_atoms": ["N1 | 0.00 0.00 0.00 | 0.03 0.00 0.03 | 0.78 0.00 | -1.18 -1.67", "Ga1 | -1.02 1.55 -0.31 | 0.08 -0.06 0.02 | 0.03 0.00 | 1.91 1.88", "Ga2 | -1.02 -1.55 -0.31 | 0.07 0.07 0.02 | 0.03 0.00 | 1.91 1.88", "Ga3 | 1.93 0.00 0.30 | -0.07 0.00 -0.04 | 0.02 0.00 | 2.00 1.96", "O1 | -0.58 0.00 2.62 | -0.04 0.00 0.19 | 0.05 0.00 | -1.32 -1.34"]}, "curves_in_HSE06": {"columns": "x | Q in u½Å | the cell's energy in eV above its own minimum, of N_O(0) | of N_O(-1). Brackets mark a point that the curve leaves out, as one charge's electrons are changing their state there or before it, and a dash one that wasn't obtained.", "points": ["-1.35 | -2.66 | 1.398 | (3.920)", "-0.88 | -1.73 | 0.598 | 2.689", "-0.42 | -0.83 | 0.139 | 1.617", "0.00 | 0.00 | 0.000 | 0.821", "0.25 | 0.49 | 0.049 | 0.468", "0.50 | 0.99 | 0.196 | 0.210", "0.75 | 1.48 | 0.443 | 0.053", "1.00 | 1.97 | 0.790 | 0.000", "1.41 | 2.77 | 1.570 | 0.145", "1.82 | 3.60 | 2.649 | 0.608", "2.24 | 4.42 | 3.982 | 1.409", "2.67 | 5.26 | (5.308) | 2.612"]}, "host_crystal": {"primitive_cell_Å": ["0.0000 3.0398 0.0000", "-1.3888 0.0000 5.6410", "6.1283 -1.5199 0.0022"], "supercell_matrix": [[-2, -2, -1], [-4, 1, 0], [1, -1, -2]], "nearest_image_Å": 12.6, "means_over_directions_in_r²SCAN": {"optical_permittivity": 3.78, "static_permittivity": 11.0, "mean_longitudinal_optical_phonon_meV": 80}, "masses_of_one_band_and_valley_in_HSE06": {"electron": {"density_of_states": 0.27, "harmonic_mean": 0.27}, "hole": {"density_of_states": 3.7, "harmonic_mean": 3.6}}}, "notes_on_the_results": {"notes_with_values_in_HSE06_unless_they_name_another_method": ["This N_O(-1) lies 0.48 eV above the lowest that was found at that charge, which lies on site 2 of O's 3 kinds (4 Ga at a mean 2.01 Å in the crystal). The level between the two charges' lowest states, which needs a change of site, is at 2.48 eV from the valence band's edge."]}, "run_times": ["HSE06 relaxation and search for lower electronic states in our DFT code, 4 runs (170 atoms): 21 to 59 s each on one H200.", "HSE06 in our DFT code: both charges' relaxations, the points of both curves, and the searches for lower electronic states (170 atoms): 165 s on one H200.", "HSE06 relaxation of the perfect supercell, and band edges in the primitive cell, in our DFT code (170 atoms): 19 s on one H200.", "HSE06 electron–phonon couplings with the band edges in our DFT code (170 atoms): 143 s on one H200.", "DD-r²SCAN in our DFT code: both charges' relaxations, the points of both curves, and the searches for lower electronic states (170 atoms): 234 s on one H200.", "DD-r²SCAN relaxation of the perfect supercell, and band edges in the primitive cell, in our DFT code (170 atoms): 17 s on one H200.", "HISS in our DFT code: both charges' relaxations, the points of both curves, and the searches for lower electronic states (170 atoms): 216 s on one H200.", "HISS relaxation of the perfect supercell, and band edges in the primitive cell, in our DFT code (170 atoms): 51 s on one H200.", "r²SCAN in our DFT code: both charges' relaxations, the points of both curves, and the searches for lower electronic states (170 atoms): 970 s on 32 vCPUs (AMD EPYC).", "r²SCAN relaxation of the perfect supercell, and band edges in the primitive cell, in our DFT code (170 atoms): 20 s on 32 vCPUs (AMD EPYC)."]}